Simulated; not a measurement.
{"subject": "Diffusion of one Cr adatom on Os(0001)", "series": ["Adatoms on Os(0001), in which the adatom changes", "Cr adatoms on metals' close-packed faces, in which the substrate's metal changes"], "substrate": "The cell has Os₆₄ and one adatom, in 10.92 × 10.92 Å at 60°, and is 22.0 Å high. It was cut from the hcp crystal (a = 2.731 Å in r²SCAN+rVV10, and r²SCAN+rVV10's c/a of 1.578), with close-packed rows along x, and its lowest 32 atoms are held. The clean slab was relaxed in each semilocal method, also from one random shake, which found nothing lower by over 0.02 eV. No other reconstruction was tried, whatever the real face does.", "method": {"r²SCAN+rVV10": "Plane-wave PAW in the DFT code, with a cutoff of 570 eV (the middle of a smooth one), 3 × 3 k-points centred on Γ, Gaussian smearing of 0.15 eV extrapolated to zero, and a dipole correction. Spin is collinear, with a free moment. Each site and saddle is converged to 0.03 eV/Å on DFT's own forces, and each saddle's DFT curvature along its path is negative or nearly zero, unless a doubt says otherwise. Forces had an SCF tolerance of 1e-6 eV an atom, which is looser than the default. Each energy had the default, and the program's search for lower electronic states.", "PBEsol": "Converged in the same way at its own lattice constant (-0.1%), with a cutoff of 420 eV. Its points began at r²SCAN+rVV10's, and it had no search of its own for other sites or paths.", "RPBE": "Converged in the same way at its own lattice constant (+1.2%), with a cutoff of 420 eV. Its points began at r²SCAN+rVV10's, and it had no search of its own for other sites or paths.", "search": "The learned potential PET-OMat-S v1.0.0, corrected to this case's 23 r²SCAN+rVV10 points, proposed the structures. From 6 unlike places it found 2 sites and traced 2 paths between sites, and 6 exchanges with one surface atom, of which DFT followed the lowest if it came within about 0.6 eV of the hops. Every energy here is DFT's, but which sites a saddle joins, and the stability of each point in other directions, rest on that corrected potential. An exchange that DFT didn't follow can still end far below the adatom's lowest site.", "left_out": "The energies have no zero-point or thermal part, and no spin–orbit coupling. The cell is neutral, and the surface has no defects but those named."}, "known_errors": ["Against 87 measured barriers on flat faces, mostly of metals, r²SCAN+rVV10's median error is 26% (0.08 eV), more often too high than too low, which misses our mark of 20%. Between cases that share an adatom or a substrate and differ by over 0.1 eV, it has the right order in 169 of 186 pairs, with a mean error of 47% of the mean difference. The measurements have errors too, and those of different laboratories sometimes differ severalfold. On the 67 that all three have, the median errors are 25% in r²SCAN+rVV10, 26% in PBEsol and 19% in RPBE.", "Against 26 measured adsorption energies of metal atoms, nearly all on metals, r²SCAN+rVV10's median error is 26% (0.53 eV; always guessing the measured median gives 15%), and it binds too strongly in 21. That misses our mark of 10%.", "A harder search from other starts, begun on another potential, was made for 24 random cases of this sort. It changed none of 31 barriers by over 0.03 eV, and 2 more had a value in only one of the searches. Rearranged structures are only met by chance, and it met one over 0.1 eV below the usual search's lowest in 1 of those cases. In one its lowest site was 1.6 eV (20%) higher.", "In 15 random cases on flat metals, two more layers with a finer k-mesh and more vacuum changed barriers by a mean of 0.01 eV (2% of their mean size) and at most 0.03 eV, and adsorption energies by a mean of 0.04 eV (1% or less of their mean size) and at most 0.14 eV. In 1 case the larger cell gave no barrier. In one more the two cells' lowest sites were unlike structures, 2.8 eV apart.", "In 11 random cases on flat metals, a wider cell changed barriers by a mean of 0.01 eV (3% of their mean size) and at most 0.07 eV, and adsorption energies by a mean of 0.04 eV (1% of their mean size) and at most 0.11 eV. In one more the two cells' lowest sites were unlike structures, 1.1 eV apart."], "meanings": "An adsorption energy is from the clean slab and the free atom, and is negative where the atom binds. A barrier for hopping is the highest saddle on the lowest route that was found from the adatom's lowest site to a copy of it, less that site's energy. A structure counts as rearranged, and not as a site, if an atom of the slab has left its place, or if the adatom lies over 2 Å below where it would touch the slab from above (by covalent radii).", "energies_eV": {"barrier for hopping, in the easiest direction": {"r²SCAN+rVV10": 0.198, "PBEsol": 0.386, "RPBE": 0.247}, "adsorption energy": {"r²SCAN+rVV10": -3.461, "PBEsol": -3.95, "RPBE": -3.071}}, "agreement_between_methods": ["The barrier for hopping spans 0.188 eV among these 3 methods, or 68% of their mean size.", "The adsorption energy spans 0.879 eV among these 3 methods, or 25% of their mean size.", "They agree on the sign of each energy that more than one of them gives."], "rates_per_second": {"about": "At 25, 100, 250 and 400 °C, for crossing one copy of that saddle from the site that its barrier counts from, by transition-state theory with no tunnelling or recrossing. Every method takes r²SCAN+rVV10's prefactors, which treat the adatom alone, on a held slab, as a quantum harmonic oscillator. The prefactors haven't been checked against measurements, and an error of 0.1 eV in a barrier changes a rate 49-fold at 25 °C and 5.6-fold at 400 °C.", "hopping, in the easiest direction": {"prefactor": "2.8e12, 2.7e12, 2.7e12, 2.7e12 (from vibrations of 3.0, 3.0 and 5.3 THz at the site, and 3.1 and 5.6 THz across the saddle)", "r²SCAN+rVV10": "1.2e9, 5.8e9, 3.4e10, 9.0e10", "PBEsol": "8.2e5, 1.7e7, 5.2e8, 3.5e9", "RPBE": "1.8e8, 1.3e9, 1.1e10, 3.9e10", "fastest_over_slowest": "1.5e3, 3.5e2, 65, 26"}}, "routes_in_r²SCAN+rVV10": {"barrier for hopping, in the easiest direction": "Routes of this height span the whole plane. On the corrected potential one of them has 2 moves, of 1.6 and 1.6 Å, and advances by (2.7, 0.0) Å."}, "sites_and_saddles_in_r²SCAN+rVV10": {"lowest site": {"place": "an hcp hollow (above an atom of the second layer)", "nearest_neighbours_A": "1 Os at 2.55, 2 Os at 2.56", "height_over_the_clean_slab's_outermost_atom_A": 1.97, "most_displaced_atom_of_the_slab": "Os, by 0.09 Å", "adatom's_Bader_charge_e": 0.71, "adatom's_Hirshfeld_moment_muB": 3.83, "cell's_moment_muB": 3.4, "change_in_the_work_function_eV": -0.83, "atoms_around_the_adatom_A": "Cr 0.00 0.00 0.00; Os 1.44 -0.83 -1.94; Os -1.44 -0.83 -1.94; Os 0.00 1.66 -1.94; Os 0.00 -3.16 -1.97; Os 2.74 1.58 -1.97; Os -2.74 1.58 -1.97; Os 0.00 0.00 -4.06"}, "saddle of the hop": {"energy_over_the_lowest_site_eV": 0.198, "place": "0.3 Å from a bridge", "nearest_neighbours_A": "2 Os at 2.54, 1 Os at 2.96", "height_over_the_clean_slab's_outermost_atom_A": 2.11, "most_displaced_atom_of_the_slab": "Os, by 0.06 Å", "adatom's_Bader_charge_e": 0.7, "adatom's_Hirshfeld_moment_muB": 4.14, "cell's_moment_muB": 3.93, "change_in_the_work_function_eV": -0.91, "adatom's_rough_share_of_the_motion_along_the_path": 0.98, "atoms_around_the_adatom_A": "Cr 0.00 0.00 0.00; Os -0.50 -1.35 -2.10; Os 0.93 1.11 -2.10; Os -1.82 1.05 -2.09; Os 2.28 -1.31 -2.10; Os -3.19 -1.31 -2.11; Os -0.46 3.42 -2.11"}, "other site 1": {"energy_over_the_lowest_site_eV": 0.173, "place": "an fcc hollow (above no atom of the second layer)", "nearest_neighbours_A": "3 Os at 2.64", "height_over_the_clean_slab's_outermost_atom_A": 2.12, "most_displaced_atom_of_the_slab": "Os, by 0.04 Å", "adatom's_Bader_charge_e": 0.71, "adatom's_Hirshfeld_moment_muB": 4.16, "cell's_moment_muB": 3.96, "change_in_the_work_function_eV": -0.92, "atoms_around_the_adatom_A": "Cr 0.00 0.00 0.00; Os 1.39 0.80 -2.09; Os -1.39 0.80 -2.09; Os 0.00 -1.61 -2.09; Os 0.00 3.16 -2.11; Os 2.73 -1.58 -2.11; Os -2.73 -1.58 -2.11"}}, "clean_surface": {"work_function_eV": {"r²SCAN+rVV10": 5.48, "PBEsol": 5.47, "RPBE": 5.2}, "top_layer's_d_band_centre_from_the_Fermi_level_eV": {"r²SCAN+rVV10": {"Os": -1.7}}}, "free_atom": {"moment_muB": {"r²SCAN+rVV10": 6.0, "PBEsol": 6.0, "RPBE": 6.0}}, "notes_on_the_results": {"doubts": ["The methods give the adatom unlike spins at its lowest site, with 3.8 μB in r²SCAN+rVV10, 2.1 μB in PBEsol and 3.2 μB in RPBE."]}, "run_times": ["r²SCAN+rVV10 relaxation of a bulk metal in the DFT code (2 atoms): 18 s on 8 vCPUs (AMD EPYC).", "r²SCAN+rVV10 relaxation of a clean slab (64 atoms): 483 s on 16 vCPUs (AMD EPYC).", "search for sites and paths on the learned potential PET-OMat-S v1.0.0 (65 atoms): 145 s on 8 vCPUs (AMD EPYC).", "r²SCAN+rVV10 single points that steer the search in the DFT code, 2 runs (65 atoms): 21 to 23 s each on one H100.", "search for sites and paths on the learned potential PET-OMat-S v1.0.0, corrected to the DFT points so far, 3 runs (65 atoms): 68 to 280 s each on 8 vCPUs (AMD EPYC, Intel Xeon).", "r²SCAN+rVV10 points that settle a minimum, and its search for lower states, in the DFT code, 2 runs (65 atoms): 51 to 154 s each on one H100.", "r²SCAN+rVV10 points that settle a saddle, and its search for lower states, in the DFT code (65 atoms): 62 s on one H100.", "r²SCAN+rVV10 single point of a clean slab, with the search for lower states, in the DFT code (64 atoms): 1,715 s on 16 vCPUs (Intel Xeon).", "r²SCAN+rVV10 states of a free atom in the DFT code (1 atoms): 37 s on 8 vCPUs (AMD EPYC).", "r²SCAN+rVV10 single points for the adatom's vibrations in the DFT code, 2 runs (65 atoms): 33 to 36 s each on one H100.", "PBEsol relaxation of a bulk metal in the DFT code (2 atoms): 9 s on 8 vCPUs (AMD EPYC).", "PBEsol relaxation of a clean slab, 2 runs (64 atoms): 23 to 319 s each on 16 vCPUs (AMD EPYC).", "PBEsol single point of a clean slab, with the search for lower states, in the DFT code (64 atoms): 318 s on 16 vCPUs (AMD EPYC).", "PBEsol states of a free atom in the DFT code (1 atoms): 10 s on 8 vCPUs (AMD EPYC).", "PBEsol points that settle a minimum, and its search for lower states, in the DFT code, 2 runs (65 atoms): 54 to 61 s each on one H100.", "PBEsol points that settle a saddle, and its search for lower states, in the DFT code (65 atoms): 47 s on one H100.", "RPBE relaxation of a bulk metal in the DFT code (2 atoms): 9 s on 8 vCPUs (AMD EPYC).", "RPBE relaxation of a clean slab, 2 runs (64 atoms): 32 to 323 s each on 16 vCPUs (AMD EPYC).", "RPBE single point of a clean slab, with the search for lower states, in the DFT code (64 atoms): 361 s on 16 vCPUs (AMD EPYC).", "RPBE states of a free atom in the DFT code (1 atoms): 10 s on 8 vCPUs (AMD EPYC).", "RPBE points that settle a minimum, and its search for lower states, in the DFT code, 2 runs (65 atoms): 65 to 80 s each on one H100.", "RPBE points that settle a saddle, and its search for lower states, in the DFT code (65 atoms): 54 s on one H100."]}